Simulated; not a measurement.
{"formula": "BiIn2AlSe6", "space_group": "C2/c", "property": "electric field gradients and quadrupole couplings", "method": {"name": "r²SCAN+rVV10", "program": "dft", "known_error": "In our tests on 74 crystals, 83 quadrupole couplings of various elements lay typically 10% from the measured ones, and within 25% four times in five, though small ones can be far off."}, "notes": ["The gradients are for atoms at rest. Vzz is the tensor's principal value of largest size. A coupling is the size of eQVzz/h, for the isotope's tabulated quadrupole moment Q (Stone, IAEA, INDC(NDS)-0833, 2021, and for Bi arXiv:2503.19488). A site's number counts its element's sites in the structure's order. The gradients are calculated with harder PAW data than usual, which can change the gradients at elements other than Bi by about a tenth.", "Spin–orbit coupling is left out, which can move the gradients at and beside Bi and In. In our tests it moved some heavy elements' by next to nothing, and Bi's in Bi₂Se₃ by over half.", "The remaining notes are on the crystal's structure and ground state.", "Without spin–orbit coupling, the gap in r²SCAN+rVV10 of a compound of Pb, Bi or Po can be far wider than the real one, as it is in PbTe and Bi₂Te₃.", "With spin–orbit coupling a gap in r²SCAN+rVV10 is usually too narrow, so it needn't be nearer the real one than the gap without."], "caution": "Some of these results are doubtful; see the notes after them.", "values": {"sites": {"Bi": {"Vzz_1e21_V_per_m2": -9.71, "asymmetry": 0.74, "Vzz_axis": "towards a neighbouring Se", "isotope": "209Bi", "quadrupole_coupling_size_MHz": 99.1, "highest_NQR_line_MHz": 15.8}, "In": {"Vzz_1e21_V_per_m2": -12.9, "asymmetry": 0.56, "isotope": "115In", "quadrupole_coupling_size_MHz": 241, "highest_NQR_line_MHz": 39.2}, "Al": {"Vzz_1e21_V_per_m2": -1.68, "asymmetry": 0.82, "isotope": "27Al", "quadrupole_coupling_size_MHz": 5.96, "highest_NQR_line_MHz": 1.62}, "Se1": {"Vzz_1e21_V_per_m2": 6.28, "asymmetry": 0.57}, "Se2": {"Vzz_1e21_V_per_m2": 16.7, "asymmetry": 0.91}, "Se3": {"Vzz_1e21_V_per_m2": 13.1, "asymmetry": 0.65}}}, "structure": {"cell": {"a": 12.941, "b": 13.558, "c": 7.114, "beta": 111.82}, "sites": [["Bi", "4e", 0, 0.0926, 0.25], ["In", "8f", 0.1039, 0.4107, 0.1407], ["Al", "4e", 0, 0.8284, 0.25], ["Se", "8f", 0.1316, 0.0656, 0.6798], ["Se", "8f", 0.1309, 0.2299, 0.0687], ["Se", "8f", 0.1248, 0.4121, 0.5242]], "relaxed_in": "r²SCAN+rVV10", "starting_structure": "a calculated one from the Alexandria database"}, "ground_state": {"method": "r²SCAN+rVV10", "program": "dft", "energy_above_hull_meV_per_atom": 71, "magnetic_order": "none"}, "notes_on_the_results": {"notes": ["By Löwdin's projections, Bi's p orbital along the axis of Vzz holds 0.76 electrons, and the two across it 0.74 each on average. These counts move charge from anions to cations, so they compare only between sites with like neighbours, and to about 0.03 electron. In our tests an imbalance of under 0.2 electron followed the gradient poorly.", "Where the asymmetry is near 1, Vzz's sign and axis say little.", "The remaining notes are on the crystal's structure and ground state.", "The ground state's band edges weren't searched for again with spin–orbit coupling, so its gap with that may be too wide."]}, "run_times": {"this_property": ["r²SCAN+rVV10 single point with electric field gradients (20 atoms, 75 k-points, 800 eV cutoff): 53 s on 16 vCPUs (AMD EPYC).", "r²SCAN+rVV10 single point (20 atoms, 75 k-points): 29 s on 16 vCPUs (AMD EPYC).", "Together these used 22 vCPU-minutes."]}}